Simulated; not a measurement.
{"formula": "LaPtSn", "space_group": "P-62m", "property": "barrier to an atom's migration", "of": {"atom": "La", "mechanism": "interstitial", "path": "the easiest"}, "method": {"name": "a search for hops in the learned potential PET-MAD, which gave no path to be calculated in r²SCAN", "program": "UPET 0.3.1 and ASE 3.30", "known_error": "For self-interstitials in our tests, plain r²SCAN was within 0.06 eV of the measured barrier in four pure metals, and 0.8 eV above it in platinum."}, "notes": ["The search ran in the learned potential PET-MAD, in a supercell of 54 atoms that repeats every 11.4 Å, with the crystal's lattice held. The interstitial and its saddles were then relaxed again in a cell of 324 atoms (18.5 Å), whose energies are given.", "Within one search, any second potential only recalculates the energies, with no atom moved, and its figures aren't given here.", "The values leave out spin–orbit coupling."], "structure": {"cell": {"a": 7.691, "c": 4.203}, "sites": [["La", "3f", 0.4144, 0, 0], ["Pt", "1a", 0, 0, 0], ["Pt", "2d", "1/3", "2/3", 0.5], ["Sn", "3g", 0.7522, 0, 0.5]], "relaxed_in": "r²SCAN", "starting_structure": "a calculated one from the Materials Project"}, "values": {"barrier_eV": null}, "ground_state": {"method": "r²SCAN", "program": "dft", "energy_above_hull_meV_per_atom": 0, "magnetic_order": "none"}, "notes_on_the_results": {"notes": ["No barrier is given, since in the learned potential PET-MAD the extra La takes a site of Sn and pushes that atom out, which would then move on in its place.", "The interstitial can rest in several forms. The lowest turned up only along one of the paths, and is at (0.25, 0.25, 0.50), with 3 Pt at 2.91 to 2.94 Å, 3 Sn at 3.12 to 3.31 Å and 6 La at 3.49 to 3.66 Å (2 atoms of Pt and Sn have moved up to 3.1 Å). Form A, which is 0.51 eV higher, is at (0.00, 0.00, 0.00), with 1 Pt at 2.83 Å, 6 Sn at 3.05 to 3.30 Å and 3 La at 3.17 to 3.57 Å (1 atom of Pt has moved 2.8 Å). Form B, which is 1.40 eV higher, is a pair of La atoms 2.76 Å apart that share one La site.", "Energies are counted from the interstitial's lowest form. The interstitial's lowest hops are one from form B to form B, in which 3 atoms move together, by 2.22, 1.37 and 1.37 Å, with its saddle at 1.58 eV; one from form B to form B, in which the interstitial only turns in place, 2 atoms moving by 1.93 and 1.93 Å, at 1.58 eV; one from form B to form B, in which 3 atoms move together, by 2.96, 1.42 and 1.37 Å, at 1.58 eV; one from form B to form B, in which 3 atoms move together, by 2.54, 1.37 and 1.37 Å, at 1.65 eV; one from form A to form A, of 4.20 Å along c, at 2.57 eV. Of 9 candidate hops, all were followed to a saddle, and 4 of those proved to be several hops in a row.", "As the potential relaxes them, without DFT, the hops that it followed to a saddle cross the crystal along c at 1.58 eV, which fails a check and may be far off. That figure doesn't count as a value. Every barrier, place, length and energy here, but the perfect crystal's, comes from structures that the learned potential relaxed and DFT didn't."]}, "run_times": {"this_property": ["The learned potential PET-MAD, relaxations and nudged elastic bands for an interstitial's hops, then single points of the smaller cell in PET-OMat (55 atoms, at least 9 paths, minima and saddles relaxed again with 325 atoms): 2.3 h on 16 vCPUs (AMD EPYC)."]}}